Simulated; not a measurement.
{"formula": "SrCa3Sn2", "space_group": "Pmc2_1", "property": "surface energy and band edges", "of": {"face": "(0 0 1)", "terminations": ["Sr, with Ca at 1.07 Å beneath it as cut", "Ca, with Ca at 1.05 Å and Sn at 1.79 Å beneath it as cut"]}, "method": {"name": "r²SCAN on a slab, with HSE06 for the band edges that are marked so", "program": "dft", "known_error": "In our tests on ten faces, ionisation energies were on average 0.4 eV off in HSE06 and 0.8 in r²SCAN, and up to 1.1 and 1.7 too low (MgO), and seven faces' affinities 0.3 and 0.4 eV off on average, and up to 0.9 and 1.2; the surface energy is untested."}, "notes": ["The slab's two sides differ, so its energy and stress are their means, and any pair of numbers is in the order of the terminations.", "The slab is bare and stoichiometric. A learned potential (PET-OMat) chose its cut and starting positions, from which r²SCAN relaxed it, with its middle held. A reconstruction may have been missed.", "The values leave out spin–orbit coupling."], "values": {"mean_surface_energy_J_per_m2": 0.65, "ionisation_energy_eV": [2.16, 2.64], "electron_affinity_eV": [1.65, 2.13], "ionisation_energy_hse06_eV": [2.21, 2.7], "electron_affinity_hse06_eV": [1.62, 2.12], "mean_tensile_surface_stress_averaged_over_directions_N_per_m": 0.7, "outer_atoms_move_out_from_slab_middle_A": [{"Sr": -0.24}, {"Ca": -0.5}]}, "structure": {"cell": {"a": 5.112, "b": 9.569, "c": 8.234}, "sites": [["Sr", "2a", 0, 0.0662, 0], ["Ca", "2a", 0, 0.3252, 0.3697], ["Ca", "2b", 0.5, 0.1828, 0.6722], ["Ca", "2b", 0.5, 0.4293, 0.0441], ["Sn", "2a", 0, 0.3606, 0.7614], ["Sn", "2b", 0.5, 0.144, 0.2793]], "relaxed_in": "r²SCAN", "starting_structure": "a calculated one from the Alexandria database", "slab": {"atoms": 36, "thickness_A": 24.7, "surface_cell": {"a": 5.11, "b": 9.57, "gamma": 90.0}}}, "ground_state": {"method": "r²SCAN", "program": "dft", "energy_above_hull_meV_per_atom": 6, "magnetic_order": "none"}, "notes_on_the_results": {"notes": ["The cut breaks 8.2 Ca–Sn (3.24 to 3.52 Å) and 4.1 Sr–Sn (3.52 Å) bonds per nm², besides 10.2 Ca–Ca (3.76 to 3.86 Å), 6.1 Sr–Ca (3.77 to 3.93 Å) and 2.0 Sr–Sr (4.31 Å) contacts, for the two new faces together.", "The remaining notes are on the crystal's structure and ground state.", "At its size, the gap in r²SCAN is typically 20 to 40% too narrow, by our tests, and can be under half the real one."]}, "run_times": {"this_property": ["The learned potential PET-OMat, first guess at the structure, which DFT may not use (12 atoms): 12 s on 4 vCPUs (Intel Xeon).", "The learned potential PET-OMat, screening and relaxations of candidate slabs, 3 runs (at most 128 atoms): from 35 s (1 face) to 3.9 min (13 faces) on 16 vCPUs (Intel Xeon), summing to 5.7 min.", "r²SCAN relaxation in a fixed cell, 11 runs (cell with vacuum): from 40 s (24 atoms, 15 k-points, 5 steps) to 1.8 min (36 atoms, 24 k-points, 4 steps) on 16 vCPUs (Intel Xeon), summing to 12 min.", "r²SCAN single point, 20 runs: from 19 s (24 atoms, 45 k-points) to 6.3 min (72 atoms, 36 k-points, cell with vacuum) on 16 vCPUs (Intel Xeon), summing to 30 min.", "r²SCAN single point, 8 runs: from 36 s (12 atoms, 90 k-points) to 79 s (24 atoms, 8 k-points, cell with vacuum) on 4 vCPUs (Intel Xeon), summing to 7.4 min.", "r²SCAN single point with band energies, 5 runs (36 atoms, cell with vacuum): from 95 s (18 k-points, bands at 18 k-points) to 2.2 min (55 k-points, bands at 18 k-points) on 16 vCPUs (Intel Xeon), summing to 9.2 min.", "r²SCAN single point with band energies (12 atoms, 54 k-points, bands at 1 k-point): 26 s on 4 vCPUs (Intel Xeon).", "HSE06 single point with band energies (12 atoms, 54 k-points, bands at 3 k-points): 35 s on 32 vCPUs (Intel Xeon).", "HSE06 single point, 5 runs (24 atoms, 8 k-points, cell with vacuum): 1.7 to 4.2 min each on 16 vCPUs (Intel Xeon), summing to 14 min.", "Together these used 20 vCPU-hours.", "These runs were for 6 cuts of its faces together."]}}